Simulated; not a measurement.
{"formula": "TlCr2OsO8", "space_group": "Cmmm", "property": "plasma frequency and Fermi velocity", "method": {"name": "r²SCAN+U (U = 1 eV on Cr)", "program": "The DFT code and BoltzTraP2 26.3.1", "known_error": "In our tests on 28 metals, its plasma frequencies missed the measured ones by 13% in the median and were mostly too high, most of all in the magnets Fe and FeSn, at 1.7 and 2.6 times the measured."}, "notes": ["BoltzTraP2 interpolated the bands from 561 irreducible k-points. The sums over the Fermi surface are at 300 K, without spin–orbit coupling, averaged over magnetic domains. The plasma frequency is Drude's, unscreened. All electrons are taken to have one mean free path λ, which isn't calculated. Correlations that make electrons heavier are left out.", "These figures depend on the U, and this method can leave a real Mott insulator metallic.", "These are the figures of the magnetic order that is given, and can change much with that order.", "The remaining notes are on the crystal's structure and ground state.", "r²SCAN+U can choose the wrong magnetic order, or give one to a crystal that really has none."], "caution": "The crystal's structure or ground state is in some doubt; see the notes after the results.", "structure": {"cell": {"a": 6.422, "b": 6.486, "c": 6.376}, "sites": [["Tl", "2a", 0, 0, 0], ["Cr", "4l", 0, 0.5, 0.2543], ["Os", "2d", 0, 0, 0.5], ["O", "4g", 0.3231, 0, 0], ["O", "4h", 0.2964, 0, 0.5], ["O", "8n", 0, 0.2043, 0.2899]], "relaxed_in": "r²SCAN+U (U = 1 eV on Cr)", "starting_structure": "a calculated one from the Alexandria database"}, "values": {"plasma_frequency_eV": 1.14, "rms_fermi_velocity_1e5_m_per_s": 1.33, "resistivity_times_mean_free_path_1e-16_ohm_m2": 55.7, "lowest_plasma_frequency_eV": 0.85, "highest_plasma_frequency_eV": 1.28, "resistivity_times_mean_free_path_along_best_axis_1e-16_ohm_m2": 45.7, "resistivity_times_mean_free_path_along_worst_axis_1e-16_ohm_m2": 85.2}, "ground_state": {"method": "r²SCAN+U", "program": "dft", "energy_above_hull_meV_per_atom": 110, "magnetic_order": "antiferromagnetic"}, "notes_on_the_results": {"notes": ["The plasma frequency is 1.28 eV along b, 1.23 along a and 0.85 along c, with a root mean square of 1.14. On their own k-mesh, these sums have 0.31 states per eV and atom at the Fermi level.", "The resistivity times λ is 45.7 × 10⁻¹⁶ Ω m² along b, 49.5 along a and 85.2 along c, with a harmonic mean of 55.7.", "The remaining notes are on the crystal's structure and ground state.", "The crystal comes out as a metal with its U, which suits insulators: a U favours moments, and an order of charges or orbitals that would open a gap can be missed."]}, "run_times": {"this_property": ["r²SCAN+U single point with band energies, 6 runs (24 atoms, 384 k-points, spin-polarised): from 83 s (bands at 87 k-points) to 7.3 min (bands at 320 k-points) on 16 vCPUs (Intel Xeon), summing to 21 min.", "BoltzTraP2, band interpolation and Boltzmann transport, 3 runs (24 atoms, 12 bands): from 3 s (87 irreducible k-points) to 4 s (561 irreducible k-points) on 4 vCPUs (AMD EPYC), summing to 11 s.", "Together these used 5.6 vCPU-hours."]}}